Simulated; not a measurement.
{"formula": "SrMg2MnN4", "space_group": "Pmn2_1", "property": "orbital make-up of the electronic states", "method": {"name": "r²SCAN, with Löwdin's projections of the states", "program": "our DFT code", "known_error": "In our tests on 61 crystals, our DFT code and VASP agreed within 0.05 eV on a centre and 1 point on a share nine times in ten, but another choice of orbitals often changes a share by 10 to 60% of itself, and typically moves a centre by 0.1 eV, or by 0.3 for an early metal's d and 0.7 for a metal's p."}, "notes": ["Our DFT code projects the states on free atoms' orbitals, made orthogonal by Löwdin's method, and our own script averages over energy, so counts and shares are approximate.", "A shell's centre is the mean energy of the middle 80% of its filled states, over all its element's atoms, and its marks are the means around their 10% and 90% points. Its count includes its share of the bonds, so a formally empty shell has one too.", "What a shell has below the lowest energy that is counted, as in the 2s bands of N, O and F, is left out, so its count can be short.", "Energies are from the Fermi level, and states are counted down to −12 eV. A shell may have gaps between its marks, so its centre is a mean and needn't be a level. Weight in a distant band can pull a mark far out, and the centre too.", "Densities of states are of both spins, and are converged to about 5%, except beside narrow peaks and in dips. Those at the Fermi level are averaged over about 0.1 eV, so beside a steep edge they take in its tail.", "The rest of the states lies in shells that aren't named, such as most elements' outer s, or in no orbital, as between the atoms. Most metals' empty p shells aren't projected on, so their neighbours' counts and shares take in part of that weight.", "The empty d shell of Sr is projected on for the shares, and not for the counts.", "The d shell of Sr is wide enough to take in part of the neighbours' states, so its weight at the Fermi level can be too high.", "The remaining notes are on the crystal's structure and ground state.", "r²SCAN can give a metal moments that are too large, or that the real one lacks, and can choose the wrong order."], "caution": "The crystal's structure or ground state is in some doubt; see the notes after the results.", "structure": {"cell": {"a": 7.287, "b": 5.54, "c": 5.372}, "sites": [["Sr", "2a", 0, 0.1647, 0], ["Mg", "4b", 0.2437, 0.3283, 0.4863], ["Mn", "2a", 0, 0.8014, 0.4755], ["N", "2a", 0, 0.1184, 0.5119], ["N", "2a", 0, 0.7398, 0.1586], ["N", "4b", 0.191, 0.6754, 0.6105]], "relaxed_in": "r²SCAN", "starting_structure": "a calculated one from the Alexandria database"}, "values": {"filled_shells": {"Mn 3d": {"electrons_per_atom": 5.0, "centre_eV": -4.4, "lower_mark_eV": -5.3, "upper_mark_eV": -1.8}, "N 2p": {"electrons_per_atom": 4.5, "centre_eV": -3.11, "lower_mark_eV": -5.0, "upper_mark_eV": -1.2}}, "states_at_the_fermi_level_per_eV_per_atom": 0.091, "mean_states_per_eV_per_atom_in_ranges_from_the_fermi_level": {"−1.5 to 0 eV": 0.34, "−0.3 to 0 eV": 0.22, "0 to 0.3 eV": 0.13, "0 to 1.5 eV": 0.17}, "shares_at_the_fermi_level_percent": {"N 2p": 46, "Mn 3d": 42, "Sr 4d": 5, "the rest": 7}, "states_at_the_fermi_level_per_eV_per_atom_of_its_element": {"Sr 4d": 0.034, "Mn 3d": 0.31, "N 2p": 0.084}}, "ground_state": {"method": "r²SCAN", "program": "our DFT code", "energy_above_hull_meV_per_atom": 137, "magnetic_order": "ferromagnetic", "kind_of_order_is_decided_in_this_method": false}, "notes_on_the_results": {"notes": ["Within 1.5 eV of the Fermi level the density of states, per eV and atom and averaged over about 0.1 eV, is highest (0.92) at −1.35 eV. It stays above half of that from −1.68 to −1.07 eV, which reaches beyond those 1.5 eV. Unaveraged, it is under 0.002, as in a gap or a very light band, from about −0.88 to −0.62 eV.", "The remaining notes are on the crystal's structure and ground state.", "The magnetic order is undecided, since the lowest states are too close to rank with confidence.", "The gap depends on the order: in r²SCAN and on the same k-points, another state, with opposed spins and no net moment, has a gap of 0.22 eV.", "The ground state's bands, in r²SCAN, touch or overlap only slightly, and that functional can close a real gap."]}, "run_times": {"this_property": ["Our DFT code, r²SCAN single point with density of states, 2 runs (16 atoms, 245 k-points, 1,296-point k-mesh for the density of states, spin-polarised): 83 s to 1.7 min each on 16 vCPUs (AMD EPYC).", "Of these, the runs added for the analysis of the shells (methods run: r²SCAN) used 27 vCPU-minutes.", "Of these, the runs added for the analysis of the Fermi level (methods run: r²SCAN) used 22 vCPU-minutes.", "A calculation may also rest on runs that weren't added for it."]}}